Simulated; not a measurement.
{"formula": "Y4Te5Se", "space_group": "C2/m", "property": "optical response and colour of a metal", "method": {"name": "r²SCAN+rVV10", "program": "dft", "known_error": "In our tests on 21 metals, its reflectance near 633 nm missed the measured one by 4 percentage points in the median, but by 19 to 28 in copper, TiN and AuAl₂, and in an earlier test by 38 in VN."}, "notes": ["The spectrum is that of independent particles, without local fields or spin–orbit coupling. The free electrons' damping isn't calculated, but taken as 0.1 eV. The transitions between bands are smeared by 0.1 eV, and their lifetimes, which would smooth peaks and dips, are left out.", "A reflectance is a flat surface's at normal incidence, and the colour is that of its mirror reflection in daylight. They and ε are means over polarisations. The film is free-standing and has that mean ε, and the sunlight is AM1.5G. The sphere is far smaller than the wavelength, and a value for a range is a mean over photon energy."], "caution": "Some of these results are doubtful; see the notes after them.", "structure": {"cell": {"a": 18.716, "b": 4.279, "c": 8.593, "beta": 104.28}, "sites": [["Y", "4i", 0.1702, 0, 0.5988], ["Y", "4i", 0.4963, 0, 0.2487], ["Te", "2a", 0, 0, 0], ["Te", "4i", 0.334, 0, 0.1595], ["Te", "4i", 0.3371, 0, 0.664], ["Se", "2c", 0, 0, 0.5]], "relaxed_in": "r²SCAN+rVV10", "starting_structure": "a calculated one from the Alexandria database"}, "values": {"unscreened_plasma_energy_of_free_electrons_eV": null, "polarisation_of_plasmon_and_onset": "none, as they are those of the mean ε", "lowest_plasmon_eV": null, "interband_onset_eV": 1.81, "reflectance_percent": {"450 nm": 36, "550 nm": 38, "633 nm": 37, "650 nm": 36}, "permittivity_at_633_nm": {"ε1": 16, "ε2": 3.8}, "interband_ε2": {"0.5 eV": 0.14, "0.75 eV": 0.13, "1 eV": 0.08, "1.25 eV": 0.09, "1.5 eV": 0.12, "2 eV": 4.9, "3 eV": 9.2, "5 eV": 7.6}, "colour_CIELAB": {"L*": 68, "a*": -2, "b*": 2, "C*": 3}, "sunlight_absorbed_by_an_opaque_piece_percent": 68, "daylight_through_a_10_nm_film_percent": 38, "width_of_hyperbolic_range_eV": 0.0, "absorption_of_a_small_sphere_in_water_um2_per_um3": {"400 to 700 nm": 9.4, "700 to 1350 nm": 0.11}, "mean_interband_ε2_from_800_to_2500_nm": 0.11}, "ground_state": {"method": "r²SCAN+rVV10", "program": "dft", "energy_above_hull_meV_per_atom": 96, "magnetic_order": "none"}, "notes_on_the_results": {"notes": ["In this method it is a semimetal, whose few free carriers depend on how the Fermi level is smeared. Their plasma energy comes out about 0.4 eV (0.5 along b, 0.5 at 5° from c and 0.3 nearly perpendicular to the bc plane), which is too rough to count as a value, and the plasmon gets none either.", "Up to 8 eV, the mean ε₂ of the transitions between bands has local peaks of 11 at 2.6 eV and 7.7 at 5.8 eV. It first reaches 1 at 1.81 eV.", "At 633 nm, depending on the polarisation, the reflectance runs from 35 to 40%, a contrast of 5 points.", "The absorption of a small sphere of it in water has no strong, clear peak between 0.5 and 5 eV, but rises to 38 μm² per μm³ by 5 eV. The sphere's plasmon needs ε₁ near −3.5 and a small ε₂.", "From 6.10 eV to 6.81 eV, ε₁ is negative for one polarisation and positive for another. But to count as hyperbolic it has to be larger in size than ε₂ in both, and no such range is 0.05 eV wide. Within that stretch it comes nearest at 6.44 eV, where ε is −0.53 + 5.9i nearly perpendicular to the bc plane and 1.9 + 8.0i at 3° from c.", "The remaining notes are on the crystal's structure and ground state.", "The ground state's bands, in r²SCAN+rVV10, touch or overlap only slightly, and that functional can close a real gap.", "Spin–orbit coupling takes the ground state's density of states at the Fermi level from 0.06 to 0.10 per eV per atom."]}, "run_times": {"this_property": ["r²SCAN+rVV10 single point with independent-particle optics (10 atoms, 200 k-points, 100-point k-mesh for the optics, 180 bands, k·p interpolation between the k-points): 37 s on 16 vCPUs (AMD EPYC)."]}}